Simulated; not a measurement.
{"formula": "Ba3MgIr2O9", "space_group": "P6_3/mmc", "property": "surface energy and work function", "of": {"face": "(0 0 0 1)", "termination": "half a plane of Mg, with BaO3 at 1.19 Å beneath it as cut"}, "method": {"name": "r²SCAN on a slab", "program": "dft"}, "notes": ["The cut leaves half of one plane on each side, and a face that ends in a whole plane can have very different values.", "The cut breaks 20.9 Ba–O (2.87 Å) and 10.4 Mg–O (2.09 Å) bonds per nm², for the two new faces together.", "The slab is bare and stoichiometric. A learned potential (PET-OMat) chose its cut and starting positions, from which r²SCAN relaxed it.", "The values leave out spin–orbit coupling.", "The remaining notes are on the crystal's structure and ground state.", "Without a U, r²SCAN can turn an insulating oxide or halide with moments into a metal.", "The magnetic orders were compared without spin–orbit coupling, which is strong on Ir, and can change which is lowest.", "r²SCAN can give a metal moments that are too large, or that the real one lacks, and can choose the wrong order."], "caution": "Some of these results are doubtful; see the notes after them.", "values": {"surface_energy_J_per_m2": null, "work_function_eV": null}, "structure": {"cell": {"a": 5.759, "c": 14.18}, "sites": [["Ba", "2b", 0, 0, 0.25], ["Ba", "4f", "1/3", "2/3", 0.0849], ["Mg", "2a", 0, 0, 0], ["Ir", "4f", "1/3", "2/3", 0.6602], ["O", "6h", 0.5099, 0.0198, 0.25], ["O", "12k", 0.1728, 0.3456, 0.5832]], "relaxed_in": "r²SCAN", "starting_structure": "a calculated one from the Materials Project", "slab": {"atoms": 60, "thickness_A": 14.2, "surface_cell": {"a": 5.76, "b": 9.97, "gamma": 90.0}}}, "ground_state": {"method": "r²SCAN", "program": "dft", "energy_above_hull_meV_per_atom": 6, "magnetic_order": "antiferromagnetic"}, "notes_on_the_results": {"notes": ["Those differ slightly, which adds to the error of any difference between the runs, and can by itself fail a check.", "The slab, or the cell that it's set against, may not have kept the crystal's state of spins and orbitals. So its figures are unreliable, and none is given as a value.", "The remaining notes are on the crystal's structure and ground state.", "Spin–orbit coupling takes the ground state's density of states at the Fermi level from 0.18 to 0.54 per eV per atom. So large a change may come from a sharp peak, and is then unreliable.", "By the formula's charges, its Ir has four 5d electrons, and in an octahedron spin–orbit coupling usually leaves such an ion with no moment (J = 0). So the real crystal may well have no moments on Ir, and no order of them. In our tests K₂OsBr₆ and Ba₂YIrO₆ kept their moments even with the coupling, though both are really non-magnetic (Warzanowski et al., doi:10.1103/PhysRevB.108.125120, 2023; and Hammerath et al., arXiv:1707.06027, 2017).", "Spin–orbit coupling takes the ground state's largest spin moment from 0.34 to 0.23 μB."], "on_the_method": {"known_error": "None applies, since it gives no value."}}, "run_times": {"this_property": ["The learned potential PET-OMat, first guess at the structure, which DFT may not use (60 atoms): 12 s on 4 vCPUs (AMD EPYC).", "The learned potential PET-OMat, screening and relaxations of candidate slabs, 5 runs: from 14 s (at most 96 atoms) to 8.1 min (at most 164 atoms, 4 faces) on 16 vCPUs (AMD EPYC), summing to 15 min.", "r²SCAN relaxation in a fixed cell, 2 runs (spin-polarised, cell with vacuum): 2.1 min (60 atoms, 28 k-points, 5 steps) and 4.7 min (120 atoms, 12 k-points, 7 steps) on 16 vCPUs (AMD EPYC).", "r²SCAN single point, 7 runs (spin-polarised): from 2.7 min (60 atoms, 60 k-points, cell with vacuum) to 15 min (120 atoms, 40 k-points, cell with vacuum) on 16 vCPUs (AMD EPYC), summing to 38 min.", "r²SCAN relaxation in a fixed cell, with its SCF unconverged (60 atoms, 28 k-points, spin-polarised, cell with vacuum, 1 step): 25 min on 16 vCPUs (AMD EPYC).", "r²SCAN relaxation in a fixed cell (60 atoms, 28 k-points, spin-polarised, cell with vacuum, 8 steps): 1.8 h on 32 vCPUs (AMD EPYC).", "r²SCAN relaxation in a fixed cell (120 atoms, 21 k-points, spin-polarised, cell with vacuum, 14 steps): 6.6 h on 16 vCPUs (AMD EPYC).", "Together these used 185 vCPU-hours.", "These runs were for 4 cuts of its faces together."]}}